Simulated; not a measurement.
{"formula": "KEuSiS4", "space_group": "P2_1/m", "property": "magnetic ground state among collinear orders", "method": {"name": "r²SCAN", "program": "dft", "known_error": "On compounds whose moments are Eu's in our tests, it told rightly whether a magnet has a net moment or is an antiferromagnet in 40 of 65, gave a net moment to 25 of the 51 antiferromagnets, and gave moments to all 6 that have no magnetic order. Its competing phases and elements may have used any of our builds. Put on one zero, their energies agreed within 0.13 meV per atom in nine of ten, but about one magnetic run in fifty ended in another state."}, "notes": ["The moments are spins alone, and a site's is that within a sphere whose radius is about 0.4 of its atom's shortest bond.", "A label such as S1 counts that element's sites, in the structure's order.", "The polarisation is averaged over about 0.1 eV.", "r²SCAN can make the volume of a compound of divalent Eu 5% too small. It also binds trivalent Eu too weakly, by about 0.6 eV for each Eu atom beyond its usual error, in our test against measurement.", "r²SCAN can choose the wrong magnetic order in a metal."], "caution": "Some of these results are doubtful; see the notes after them.", "values": {"magnetic_order": "ferromagnetic", "kind_of_order_is_decided_in_this_method": false, "net_moment_μB_per_formula_unit": 6.01, "magnetisation_T": 0.4, "site_moments_μB": {"Eu": 6.39, "S1": -0.05, "S2": -0.04, "S3": -0.1}, "spin_polarisation_at_fermi_level_percent": 89, "list_of_orders": [{"order": "parallel spins", "energy_meV_per_magnetic_atom": 0}, {"order": "spins opposed in none of the Eu–Eu pairs at 4.39 Å, none at 5.05 Å, none at 6.44 Å and all at 8.15 Å", "energy_meV_per_magnetic_atom": 0.5}, {"order": "spins opposed in half of the Eu–Eu pairs at 4.39 Å, half at 5.05 Å, all at 6.44 Å and half at 8.15 Å", "energy_meV_per_magnetic_atom": 7.5}, {"order": "spins opposed in all of the Eu–Eu pairs at 4.39 Å, none at 5.05 Å, none at 6.44 Å and all at 8.15 Å", "energy_meV_per_magnetic_atom": 7.7}]}, "structure": {"cell": {"a": 6.616, "b": 6.445, "c": 8.693, "beta": 107.23}, "sites": [["K", "2e", 0.2272, 0.25, 0.4363], ["Eu", "2e", 0.2641, 0.25, 0.9451], ["Si", "2e", 0.7223, 0.25, 0.8196], ["S", "2e", 0.9052, 0.25, 0.0653], ["S", "2e", 0.9107, 0.25, 0.6633], ["S", "4f", 0.5051, 0.5021, 0.7783]], "relaxed_in": "r²SCAN", "starting_structure": "a calculated one from the Open Quantum Materials Database"}, "ground_state": {"method": "r²SCAN", "program": "dft", "energy_above_hull_meV_per_atom": 11}, "notes_on_the_results": {"notes": ["By their coarse meshes of k-points, the list's energies can be several meV off.", "In a separate calculation of its elastic constants at 0 K, a strain lowered the structure's energy, so it came out mechanically unstable. These values are for it undistorted.", "The crystal lies 11 meV per atom above another structure of this formula, a measured one (COD 4319634) in space group P2_1.", "Its Eu has a moment of about 6 μB, which marks it as trivalent, or nearly so. The real trivalent ion has no moment in its ground state, since its orbital moment, which is left out here, cancels its spin. r²SCAN also puts its one empty majority-spin 4f level at or just above the Fermi level, which closes any real gap or makes it far too narrow.", "The magnetic order is undecided, since the lowest states are too close to rank with confidence. One of them has opposed spins and no net moment, and the values are for another. The pairs that S bridges at over 140° are Eu–S–Eu at 6.44 Å (142°).", "This is the lowest state found from 15 collinear starts. The list's distances and energies, per Eu, are from rougher runs with fewer k-points, on the structure relaxed from parallel spins. With the full k-points, and relaxed only where that promised a gain, the best other state lies 0.6 meV per Eu higher. The list leaves out further states, from +7.7 up.", "The minority spin has a gap of 3.56 eV, with the Fermi level within 0.05 eV of its lower edge. r²SCAN puts europium's filled 4f states too high, which often closes a gap, and then makes its magnetic order and spin polarisation unreliable. In that functional the crystal's electrons nearly fill whole bands, so the real one may well be a semiconductor."]}}